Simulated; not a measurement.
{"formula": "LiEuPSe4", "space_group": "Ama2", "property": "Mössbauer parameters", "of": {"nucleus": "151Eu"}, "method": {"name": "r²SCAN+rVV10", "program": "dft", "known_error": "In our tests its isomer shifts missed 26 measured ones by 1.3 mm/s on average, of a range of 14."}, "notes": ["The parameters are for atoms at rest. Velocities are for the γ ray of 21.54 keV. The coupling is eQVzz, for the ground level's tabulated quadrupole moment Q of +903 mb (Stone, IAEA, INDC(NDS)-0833, 2021).", "The isomer shift is against EuF₃, from the density at the nucleus by a straight line that is fitted to the measured shifts of 26 sites. It spreads the shifts of Eu(II) about half as widely again as they are measured. For Eu(III) it has held only in oxides and a fluoride. Beside Cl and Br, r²SCAN left that ion partly divalent, and its shift 4 mm/s too low. We haven't compared this nucleus's calculated couplings with measured ones.", "Spin–orbit coupling is left out, which can move the gradients at and beside Eu. In our tests it moved some heavy elements' by next to nothing, and Bi's in Bi₂Se₃ by over half.", "The gradients are those of the magnetic state, whose order, uneven filling of the orbitals or slight distortion can give a site a gradient or an asymmetry that the structure's symmetry forbids.", "The remaining notes are on the crystal's structure and ground state.", "A real form can lie above another if it is made at high pressure or temperature. DFT can also misrank two forms, as r²SCAN puts rutile above anatase, and hcp Co above bcc.", "r²SCAN can make the volume of a compound of divalent Eu 5% too small.", "r²SCAN puts europium's filled 4f states too high, so the real gap may be much wider than r²SCAN's.", "r²SCAN+rVV10 can choose the wrong magnetic order, or give one to a crystal that really has none."], "caution": "The crystal's structure or ground state is in some doubt; see the notes after the results.", "values": {"sites": {"Eu": {"isomer_shift_mm_per_s": -12.3, "quadrupole_coupling_mm_per_s": -13.66, "Vzz_1e21_V_per_m2": -10.9, "asymmetry": 0.14, "Vzz_axis": "at 33° to its shortest bond (to Se)"}}}, "structure": {"cell": {"a": 9.756, "b": 9.84, "c": 7.331}, "sites": [["Li", "4a", 0, 0, 0], ["Eu", "4a", 0, 0, 0.4737], ["P", "4b", 0.25, 0.2097, 0.9842], ["Se", "4b", 0.25, 0.0231, 0.1605], ["Se", "4b", 0.25, 0.3909, 0.1619], ["Se", "8c", 0.0594, 0.209, 0.8175]], "relaxed_in": "r²SCAN+rVV10", "starting_structure": "a calculated one from the Materials Project"}, "ground_state": {"method": "r²SCAN+rVV10", "program": "dft", "energy_above_hull_meV_per_atom": 70, "magnetic_order": "antiferromagnetic"}, "notes_on_the_results": {"notes": ["No hyperfine field is given, since in our tests at Eu and Gd its contact part was 3 to 8 times the whole measured field.", "The remaining notes are on the crystal's structure and ground state.", "Another structure of this formula, one built by analogy with a form of LiEuPS₄, in space group I4_1/acd, lies 42 meV per atom below the crystal."]}, "run_times": {"this_property": ["r²SCAN+rVV10 single point with electric field gradients (28 atoms, 128 k-points, spin-polarised): 2.2 min on 16 vCPUs (AMD EPYC)."]}}